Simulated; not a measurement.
{"formula": "TlSe", "space_group": "I4/mcm", "property": "dielectric response", "method": {"name": "r²SCAN perturbation theory for the field, and r²SCAN+rVV10 finite displacements for the vibrations, at 0 K", "program": "dft", "known_error": "In our tests against measurements, in r²SCAN, electronic permittivities of main-group and closed-shell compounds were typically 4% too high (65 crystals), and static ones from 20 to 40 were 16% off (20, mostly measured at room temperature)."}, "notes": ["The indices and the reflectance, at normal incidence, hold well below the gap and above the vibrations, and the polarisability is by Clausius and Mossotti's relation. A single permittivity is a mean over directions, and the single index and the reflectance follow from the mean electronic permittivity. The principal indices are listed lowest first, and the birefringence is their spread.", "Tensors have x along a and y in the plane of a and b, and a Born tensor is that of the atom at its site's listed position, with a row for each direction of the field. An element's sites are numbered in the structure's order.", "The listed frequencies are harmonic, at Γ and transverse, with each degenerate set given once. Stability away from Γ wasn't calculated.", "The values leave out spin–orbit coupling."], "caution": "Some of these results are doubtful; see the notes after them.", "values": {"static_permittivity": 34.3, "electronic_permittivity": 10.7, "ionic_permittivity": 23.6, "refractive_index": 3.27, "principal_refractive_indices": [3.164, 3.164, 3.482], "birefringence": 0.318, "reflectance_below_the_gap": 0.283, "electronic_polarisability_Å3_per_formula_unit": 10.3, "static_permittivity_tensor": [[22.6, 0, 0], [0, 22.6, 0], [0, 0, 57.7]], "electronic_permittivity_tensor": [[10.0, 0, 0], [0, 10.0, 0], [0, 0, 12.1]], "born_charges_e": [{"site": "Tl1", "mean": 2.35, "tensor": [[2.46, 0, 0], [0, 2.46, 0], [0, 0, 2.15]]}, {"site": "Tl2", "mean": 3.24, "tensor": [[2.61, 0, 0], [0, 2.61, 0], [0, 0, 4.5]]}, {"site": "Se", "mean": -2.8, "tensor": [[-2.53, -0.13, 0], [-0.13, -2.53, 0], [0, 0, -3.32]]}], "infrared_active_frequencies_cm-1": [20, 47, 83, 132, 163], "permittivity_that_each_adds": [12.1, 2.54, 4.89, 3.06, 0.98], "other_optical_frequencies_cm-1": [28, 36, 39, 80, 90, 94, 136, 139, 161, 197], "highest_polar_longitudinal_frequency_cm-1": 178}, "measured": ["Measured: electronic permittivity 12."], "structure": {"cell": {"a": 8.022, "c": 7.028}, "sites": [["Tl", "4a", 0, 0, 0.25], ["Tl", "4b", 0, 0.5, 0.25], ["Se", "8h", 0.1802, 0.6802, 0]], "relaxed_in": "r²SCAN+rVV10", "starting_structure": "a measured one from the Crystallography Open Database"}, "ground_state": {"method": "r²SCAN+rVV10", "program": "dft", "energy_above_hull_meV_per_atom": 0, "magnetic_order": "none"}, "notes_on_the_results": {"notes": ["The least direct gap is only 0.81 eV in r²SCAN+rVV10, whose gaps are usually too narrow, so the electronic permittivity and the figures that grow with it may be too large. In our tests r²SCAN's ε∞ was 7% above measurement in GaAs, but 29% in Cu₂O, whose band edge has d states.", "Of the 23.6 that the ions add to the mean permittivity, 12.1 comes from the vibration at 20 cm⁻¹ (kinetic energy 85% Tl and 15% Se), 4.89 from that at 83 cm⁻¹ (84% Se and 16% Tl) and 3.06 from that at 132 cm⁻¹ (57% Se and 43% Tl). The polar vibrations' mean frequency, weighted by what each adds and taken over inverse squares, is 26 cm⁻¹.", "The lowest optical vibration's kinetic energy is 85% Tl and 15% Se, and the highest one's 74% Se and 26% Tl.", "The lowest vibration at Γ, at 20 cm⁻¹, is too near zero to tell whether the crystal would distort.", "With so narrow a gap the electronic permittivity can be far off.", "The structure's symmetry forbids piezoelectricity.", "The remaining notes are on the crystal's structure and ground state.", "Learned potentials relaxed some other structures of this formula and put them higher, and DFT didn't calculate them, so one may still be lower.", "In r²SCAN+rVV10, a gap as narrow as this crystal's is often half the real one, or less."]}, "run_times": {"this_property": ["r²SCAN+rVV10 finite-difference Γ-point phonons with their ground state, 2 runs (8 atoms): 38 s (5×5×5 k-mesh) and 68 s (360 k-points) on 16 vCPUs (AMD EPYC).", "r²SCAN DFPT permittivity and Born charges with their ground state (8 atoms, 5×5×5 k-mesh, 7×7×7 k-mesh for the density and further k-points of its own for the field's response): 46 s on 16 vCPUs (AMD EPYC).", "Together these used 41 vCPU-minutes."]}}